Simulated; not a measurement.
{"formula": "EuNi2Ga3", "space_group": "Cmcm", "property": "Bader charges", "method": {"name": "r²SCAN, with Bader's analysis of the density", "program": "our DFT code", "known_error": "In our tests on over 100 crystals, our DFT code's and VASP's mean charges of an element differed by 0.01 e in the median, and by about 0.3 e at most, in perchlorates, where our DFT code's match a calculation with all the electrons."}, "notes": ["Sites are numbered by element in the order of the structure's list, and are given only where an element's atoms differ by 0.05 e or more.", "A Bader charge is not an oxidation state: in a salt it's usually smaller, and in an alloy it also counts how the atoms share the space.", "Our own script averages the atoms' charges, and gives any maximum of the density on a bond between two like atoms of a non-metal or metalloid to those atoms.", "Electrons between the atoms, as in an electride, count as an atom's unless the density has a maximum there.", "The remaining notes are on the crystal's structure and ground state.", "r²SCAN puts Eu's filled 4f levels too high, which narrows the gap of a compound of divalent Eu or closes it, and its volume can be 5% too small.", "r²SCAN can choose the wrong magnetic order in a metal."], "structure": {"cell": {"a": 10.007, "b": 7.738, "c": 5.094}, "sites": [["Eu", "4c", 0, 0.1555, 0.25], ["Ni", "8e", 0.2965, 0, 0], ["Ga", "4c", 0, 0.5612, 0.25], ["Ga", "8g", 0.193, 0.779, 0.25]], "relaxed_in": "r²SCAN", "starting_structure": "a calculated one from the Materials Project"}, "values": {"mean_charges_e": {"Eu": 1.25, "Ni": -0.48, "Ga": -0.1}, "charges_of_unlike_sites_e": {"Ga1": -0.03, "Ga2": -0.14}, "mean_basin_volumes_Å3": {"Eu": 20.1, "Ni": 14.3, "Ga": 16.6}}, "ground_state": {"method": "r²SCAN", "program": "our DFT code", "energy_above_hull_meV_per_atom": 0, "magnetic_order": "antiferromagnetic"}, "run_times": {"this_property": ["Our DFT code, r²SCAN single point with Bader charges (24 atoms, 240 k-points, spin-polarised): 2.3 min on 16 vCPUs (AMD EPYC)."]}}